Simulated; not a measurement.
{"material": "amorphous SiO₂/largely crystalline HfO₂ with an oxide layer of 75% Th and 25% Ge", "family": "dipole layers between amorphous silica and largely crystalline hafnia", "design": {"dopant": "Ge", "codopant": "Th", "share": 75}, "added_cations_1e14_per_cm2": {"Ge": 1.81, "Th": 5.44}, "method": "Learned potentials made this structure. NEP89 quenched the two films, and PET-MAD relaxed them, and then, with every mass set to 25 u, melted the middle of the stack at 5000 K, held it at 3200 K for 4.5 ps, cooled it to 1400 K in 9 ps and then to 100 K, and relaxed it. r²SCAN at 500 eV (PAW, Γ point, dipole correction) then relaxed it for up to 12 steps, towards 0.12 eV/Å. Atoms tagged 0 stayed where the potentials put them, and those tagged 2 moved as one body. The undoped stacks' and crystalline oxides' values were calculated beforehand in the DFT code, with the same PAW files. A threshold shift is the vacuum step of a blank, which is the same stack with a layer of HfO₂, less this stack's.", "check_against_measurements": "This method missed its check: for six elements, differences between mean shifts were 0.32 V off, where 0.25 was allowed and predicting no change gives 0.44. That supports a large change's direction, and not its size. The other quantities are unchecked. No measured shift was compared for Ge. No measured shift was compared for Th.", "limits": "There is no silicon channel, gate metal or fixed charge, and the layer was put at the interface by hand. The potentials have no explicit long-range electrostatics. PET-MAD's energies favour large dipoles more than r²SCAN's do, so it probably exaggerates differences between layers. The slab's free faces can set its gap. The melt's height is fixed by an assumed volume for each oxide, which the added thickness mostly repeats.", "note": "This is one small glass. Its step scatters from glass to glass by 0.6 to 1.2 V, depending on the layer, so only the mean of many is a prediction. A state's shares are as the DFT code divides it among the atoms, and another division would give other shares.", "zero_of_the_shifts": "The blank only adds HfO₂ to HfO₂, which should shift nothing, yet its vacuum step lies 0.26 ± 0.05 V from that of the stack with no layer, for an unknown cause. So the zero of these shifts is unsure by about that much, and those from the blank were mostly more negative than the measured ones.", "threshold_shift_of_all_cells_V": {"mean": -0.305, "standard_error": 0.062, "cells": 126, "mean_from_the_stack_with_no_layer": -0.036}, "r2SCAN": {"vacuum_step_hafnia_less_silica_eV": -1.361, "slab_gap_eV": 4.091, "highest_filled_state_shares": {"O": 0.95, "Si": 0.0, "Hf": 0.05, "Th": 0.0, "Ge": 0.0}, "lowest_empty_state_shares": {"O": 0.51, "Si": 0.01, "Hf": 0.28, "Th": 0.1, "Ge": 0.1}, "threshold_shift_V": 0.216, "largest_force_left_eV_per_angstrom": 0.104, "dopants": {"Ge": {"effective_coordination_number": 3.92, "oxygen_bond_angstrom": 1.745, "share_of_its_oxygens_on_Si": 0.25, "share_of_its_oxygens_on_Hf": 0.5}, "Th": {"effective_coordination_number": 5.86, "oxygen_bond_angstrom": 2.349, "share_of_its_oxygens_on_Si": 0.26, "share_of_its_oxygens_on_Hf": 0.7}}, "Si_O_Si_bridges": 43, "oxygens_on_one_Si": 10, "O_O_bonds": 0}, "structure_from_the_learned_potentials": {"cell_angstrom": [10.5, 10.5, 29.0], "elements": "O O O O O O O O O Si O O Si Si O Si Si Si O O O O O O O Si O O O O O Si O O O O O O O O O O Si Si Si O Si O O O Si O O O Si Si O O Si Si Si O Si O Si Si O O Si O Si Si O Hf O O Hf Hf Hf O O Hf Hf O O O O Hf O O O O Hf Hf Hf Hf Hf O O O O Hf Hf O O O Hf O Hf O O O Hf Hf O O Hf O O Hf O Hf O O O Hf Hf O O O O O O Hf O O O O O O O O O O O Th O O O O Ge O Th O O O O Ge O Th O O Th Th O O O Th", "tags": "011011101101010001010010001001110010000111001101111111010001000001001111211122121221111211221111112221122222122211212222221212211111221222121111111111111111111111111111", "positions_angstrom": [[2.528, 2.356, 7.631], [3.485, 9.17, 10.162], [9.103, 0.235, 10.484], [9.384, 2.866, 5.358], [0.896, 10.325, 13.981], [1.129, 4.357, 11.214], [3.308, 7.039, 15.67], [5.701, 1.542, 8.017], [4.639, 1.268, 10.369], [2.17, 8.226, 9.754], [9.777, 0.232, 5.628], [2.022, 6.956, 10.811], [1.121, 2.605, 8.405], [8.372, 1.648, 10.843], [4.651, 5.591, 5.089], [5.046, 5.304, 8.243], [5.757, 1.38, 6.404], [9.846, 9.515, 9.639], [10.267, 6.33, 7.444], [7.722, 1.669, 12.381], [6.161, 8.542, 7.746], [0.676, 4.146, 8.249], [4.571, 8.138, 17.82], [8.3, 8.687, 6.077], [2.06, 7.514, 8.229], [2.782, 2.344, 6.013], [5.392, 6.491, 12.717], [6.246, 7.569, 5.303], [6.214, 5.723, 7.211], [7.397, 6.669, 9.279], [0.95, 9.339, 9.841], [1.805, 5.7, 11.861], [2.756, 3.814, 5.325], [6.211, 10.37, 5.929], [7.131, 2.148, 9.972], [10.495, 1.789, 7.564], [9.468, 9.701, 8.083], [2.093, 6.323, 5.92], [4.251, 1.66, 5.791], [6.264, 8.608, 10.456], [1.292, 2.113, 9.926], [8.269, 3.995, 13.383], [6.706, 8.83, 6.249], [8.045, 3.649, 5.945], [1.823, 0.924, 13.16], [8.646, 8.854, 18.301], [3.29, 5.213, 5.907], [8.358, 6.482, 11.876], [9.487, 2.82, 10.829], [4.865, 6.64, 9.156], [7.047, 3.045, 13.03], [5.3, 3.888, 9.162], [2.766, 1.63, 14.268], [0.761, 6.127, 13.022], [1.117, 7.121, 6.958], [4.768, 5.047, 12.944], [1.428, 1.684, 5.364], [7.371, 4.934, 5.117], [9.78, 4.975, 8.21], [0.568, 2.861, 11.173], [6.162, 5.963, 5.606], [6.855, 2.518, 5.968], [9.676, 9.382, 6.512], [8.59, 4.231, 7.385], [10.389, 1.69, 5.932], [6.14, 7.7, 9.146], [3.717, 4.89, 7.438], [0.492, 8.458, 6.267], [4.041, 10.412, 11.172], [9.485, 5.404, 9.731], [5.595, 2.267, 9.432], [8.639, 6.653, 10.306], [3.405, 9.48, 23.911], [3.176, 4.73, 18.533], [3.21, 0.452, 20.167], [3.352, 8.396, 19.931], [1.656, 3.079, 23.481], [1.656, 8.328, 23.479], [1.555, 7.268, 19.777], [6.907, 7.039, 23.848], [6.616, 3.817, 16.677], [3.405, 5.664, 22.381], [5.156, 8.328, 23.48], [7.181, 0.864, 20.158], [4.989, 5.529, 18.417], [4.707, 4.709, 14.574], [6.605, 8.552, 19.663], [10.409, 0.415, 22.38], [10.312, 6.03, 20.227], [7.302, 10.419, 16.365], [10.403, 4.23, 23.905], [5.154, 9.795, 22.091], [5.049, 7.236, 19.754], [6.981, 5.135, 18.122], [3.378, 9.856, 18.464], [7.036, 10.246, 18.556], [8.72, 7.312, 19.792], [10.248, 7.268, 15.241], [10.406, 7.04, 23.847], [3.407, 1.79, 23.853], [1.656, 4.544, 22.089], [9.364, 5.696, 13.768], [1.82, 1.924, 19.872], [8.658, 9.799, 22.087], [1.658, 1.817, 21.899], [8.659, 7.07, 21.893], [8.656, 3.077, 23.474], [10.407, 9.482, 23.905], [8.868, 2.1, 19.806], [6.903, 4.228, 23.9], [5.152, 1.816, 21.893], [6.907, 1.789, 23.844], [10.412, 9.973, 18.481], [2.229, 1.819, 16.238], [5.156, 7.067, 21.896], [2.141, 3.626, 17.11], [5.154, 3.078, 23.474], [8.655, 4.547, 22.086], [8.661, 1.819, 21.891], [10.405, 5.664, 22.379], [1.658, 7.066, 21.896], [6.906, 0.412, 22.378], [3.251, 3.219, 19.677], [3.406, 4.231, 23.907], [3.123, 10.236, 16.216], [6.905, 5.664, 22.379], [3.406, 0.413, 22.385], [6.953, 6.0, 20.089], [6.433, 6.608, 16.646], [9.286, 8.134, 10.224], [3.259, 5.922, 20.238], [5.022, 9.968, 12.42], [1.659, 9.792, 22.087], [8.657, 8.33, 23.476], [8.887, 0.907, 18.198], [3.406, 7.039, 23.851], [10.406, 1.789, 23.851], [5.153, 4.545, 22.085], [10.475, 0.675, 20.226], [6.906, 9.48, 23.904], [0.207, 3.087, 19.342], [5.176, 0.18, 17.859], [1.556, 5.936, 18.215], [1.588, 8.693, 17.966], [6.372, 2.316, 14.405], [10.345, 4.412, 17.491], [5.615, 8.545, 15.068], [10.181, 9.752, 16.333], [9.702, 4.73, 15.513], [2.652, 0.357, 11.925], [5.454, 3.459, 15.501], [8.691, 6.27, 17.958], [1.511, 8.439, 15.53], [8.23, 3.69, 18.774], [1.718, 0.838, 18.073], [4.355, 2.312, 16.22], [0.271, 2.061, 15.913], [4.902, 7.388, 16.247], [8.255, 9.587, 14.05], [6.679, 8.232, 12.618], [0.738, 2.021, 12.569], [10.441, 8.533, 19.946], [5.253, 0.246, 15.423], [9.317, 0.785, 14.878], [7.825, 6.842, 14.278], [5.759, 3.824, 12.37], [3.249, 5.098, 12.381], [8.249, 8.09, 16.013]]}, "structure_after_r2SCAN": {"cell_angstrom": [10.5, 10.5, 29.0], "elements": "O O O O O O O O O Si O O Si Si O Si Si Si O O O O O O O Si O O O O O Si O O O O O O O O O O Si Si Si O Si O O O Si O O O Si Si O O Si Si Si O Si O Si Si O O Si O Si Si O Hf O O Hf Hf Hf O O Hf Hf O O O O Hf O O O O Hf Hf Hf Hf Hf O O O O Hf Hf O O O Hf O Hf O O O Hf Hf O O Hf O O Hf O Hf O O O Hf Hf O O O O O O Hf O O O O O O O O O O O Th O O O O Ge O Th O O O O Ge O Th O O Th Th O O O Th", "tags": "011011101101010001010010001001110010000111001101111111010001000001001111211122121221111211221111112221122222122211212222221212211111221222121111111111111111111111111111", "positions_angstrom": [[2.528, 2.356, 7.631], [3.443, 9.232, 10.127], [9.077, 0.312, 10.472], [9.384, 2.866, 5.358], [0.835, 10.417, 13.803], [1.055, 4.468, 11.206], [3.168, 7.366, 15.391], [5.701, 1.542, 8.017], [4.555, 1.361, 10.316], [2.133, 8.28, 9.73], [9.777, 0.232, 5.628], [1.938, 7.06, 10.819], [1.121, 2.605, 8.405], [8.346, 1.74, 10.78], [4.651, 5.591, 5.089], [5.046, 5.304, 8.243], [5.757, 1.38, 6.404], [9.822, 9.572, 9.64], [10.267, 6.33, 7.444], [7.703, 1.87, 12.328], [6.161, 8.542, 7.746], [0.676, 4.146, 8.249], [4.281, 8.592, 17.55], [8.3, 8.687, 6.077], [2.06, 7.514, 8.229], [2.782, 2.344, 6.013], [5.328, 6.711, 12.403], [6.246, 7.569, 5.303], [6.214, 5.723, 7.211], [7.337, 6.725, 9.344], [0.923, 9.399, 9.808], [1.725, 5.809, 11.864], [2.756, 3.814, 5.325], [6.211, 10.37, 5.929], [7.077, 2.177, 9.942], [10.495, 1.789, 7.564], [9.468, 9.701, 8.083], [2.093, 6.323, 5.92], [4.251, 1.66, 5.791], [6.168, 8.779, 10.359], [1.285, 2.184, 9.939], [8.282, 4.204, 13.196], [6.706, 8.83, 6.249], [8.045, 3.649, 5.945], [1.722, 1.041, 13.019], [8.426, 9.451, 18.075], [3.29, 5.213, 5.907], [8.355, 6.585, 11.87], [9.435, 2.922, 10.669], [4.835, 6.654, 9.136], [7.022, 3.307, 12.894], [5.292, 3.916, 9.154], [2.727, 1.804, 14.032], [0.695, 6.234, 13.038], [1.117, 7.121, 6.958], [4.742, 5.286, 12.766], [1.428, 1.684, 5.364], [7.371, 4.934, 5.117], [9.78, 4.975, 8.21], [0.493, 2.983, 11.11], [6.162, 5.963, 5.606], [6.855, 2.518, 5.968], [9.676, 9.382, 6.512], [8.59, 4.231, 7.385], [10.389, 1.69, 5.932], [6.082, 7.741, 9.149], [3.717, 4.89, 7.438], [0.492, 8.458, 6.267], [3.946, 10.518, 11.102], [9.455, 5.464, 9.708], [5.55, 2.303, 9.401], [8.623, 6.711, 10.301], [3.181, 10.135, 23.633], [2.966, 5.296, 18.268], [3.012, 1.079, 19.895], [3.174, 9.018, 19.719], [1.432, 3.734, 23.202], [1.433, 8.983, 23.2], [1.369, 7.903, 19.513], [6.684, 7.694, 23.569], [6.382, 4.156, 16.701], [3.182, 6.319, 22.102], [4.933, 8.982, 23.201], [6.971, 1.467, 19.854], [4.784, 6.027, 18.23], [4.802, 5.1, 14.41], [6.357, 9.147, 19.339], [10.186, 1.069, 22.102], [10.111, 6.63, 19.91], [7.076, 10.848, 16.06], [10.18, 4.885, 23.626], [4.931, 10.449, 21.813], [4.827, 7.813, 19.489], [6.755, 5.653, 17.96], [3.193, 10.422, 18.225], [6.825, 10.845, 18.239], [8.491, 7.945, 19.542], [10.091, 7.462, 15.321], [10.183, 7.695, 23.569], [3.184, 2.445, 23.575], [1.433, 5.198, 21.811], [9.261, 5.94, 13.761], [1.614, 2.516, 19.583], [8.435, 10.453, 21.809], [1.435, 2.472, 21.621], [8.436, 7.724, 21.614], [8.432, 3.732, 23.195], [10.183, 10.136, 23.626], [8.665, 2.667, 19.516], [6.68, 4.883, 23.622], [4.929, 2.47, 21.615], [6.684, 2.443, 23.566], [10.194, 10.552, 18.216], [2.066, 2.305, 15.984], [4.932, 7.721, 21.617], [1.936, 4.131, 16.874], [4.931, 3.733, 23.196], [8.432, 5.202, 21.807], [8.438, 2.473, 21.613], [10.182, 6.318, 22.1], [1.435, 7.72, 21.617], [6.683, 1.067, 22.1], [2.99, 3.866, 19.505], [3.183, 4.886, 23.628], [2.917, 10.613, 16.003], [6.682, 6.318, 22.1], [3.183, 1.068, 22.106], [6.729, 6.613, 19.869], [6.234, 7.032, 16.464], [9.243, 8.208, 10.235], [3.027, 6.542, 19.962], [4.91, 10.183, 12.4], [1.435, 10.447, 21.809], [8.434, 8.985, 23.197], [8.692, 1.504, 17.874], [3.182, 7.694, 23.572], [10.183, 2.444, 23.572], [4.93, 5.2, 21.806], [10.261, 1.274, 19.951], [6.683, 10.134, 23.626], [0.006, 3.656, 19.054], [4.962, 0.676, 17.575], [1.43, 6.603, 17.906], [1.385, 9.269, 17.813], [6.38, 2.667, 14.317], [10.144, 5.174, 17.411], [5.486, 8.896, 14.856], [9.982, 10.136, 16.115], [9.336, 4.903, 15.477], [2.524, 0.466, 11.768], [5.407, 3.81, 15.375], [8.439, 6.868, 17.748], [1.351, 8.77, 15.454], [8.093, 4.341, 18.646], [1.526, 1.384, 17.794], [4.178, 2.711, 15.913], [0.225, 2.352, 15.39], [4.711, 7.785, 16.026], [8.175, 9.817, 13.822], [6.643, 8.435, 12.5], [0.575, 2.108, 12.484], [10.212, 9.142, 19.714], [4.979, 0.601, 15.071], [9.126, 1.151, 14.601], [7.693, 7.11, 14.187], [5.722, 4.033, 12.215], [3.188, 5.228, 12.332], [8.069, 8.493, 15.848]]}, "run_times": ["melt and quench of 2 cells with the learned potential PET-MAD, 64 runs (168 atoms): 3,576 to 6,918 s each on 4 vCPUs (AMD EPYC, Intel Xeon).", "r²SCAN relaxation, 127 runs (168 atoms): 183 to 1,219 s each on 16 vCPUs (AMD EPYC, Intel Xeon).", "HSE06 single point, 4 runs (168 atoms): 518 to 1,259 s each on 16 vCPUs (AMD EPYC, Intel Xeon)."]}